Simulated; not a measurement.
{"formula": "As2Se3", "space_group": "P2_1/c", "property": "electronic permittivity and Born charges", "method": {"name": "HSE06 perturbation theory, with the ions held, on the structure from r²SCAN+rVV10", "program": "dft", "known_error": "In our tests of HSE06 on 19 crystals without moments, the electronic permittivity was typically 2% from the measured one, and at worst 35% too low."}, "notes": ["The structure's stability wasn't tested in HSE06.", "The remaining notes are on the crystal's structure and ground state.", "The gap in r²SCAN+rVV10 is typically 20 to 30% too narrow, by our tests."], "caution": "Some of these results are doubtful; see the notes after them.", "values": {"electronic_permittivity": null, "refractive_index": null, "principal_refractive_indices": null, "birefringence": null, "reflectance_below_the_gap": null, "electronic_polarisability_Å3_per_formula_unit": null, "electronic_permittivity_tensor": null, "born_charges_e": null}, "structure": {"cell": {"a": 4.327, "b": 10.003, "c": 12.799, "beta": 109.23}, "sites": [["As", "4e", 0.1073, 0.1756, 0.4892], ["As", "4e", 0.3739, 0.1972, 0.7646], ["Se", "4e", 0.1292, 0.6195, 0.5972], ["Se", "4e", 0.3163, 0.0914, 0.3468], ["Se", "4e", 0.441, 0.7022, 0.3782]], "relaxed_in": "r²SCAN+rVV10", "starting_structure": "a measured one from the Crystallography Open Database"}, "ground_state": {"method": "r²SCAN+rVV10", "program": "dft", "energy_above_hull_meV_per_atom": 0, "magnetic_order": "none"}, "notes_on_the_results": {"notes": ["The numbers that follow are only as calculated, and are too unsure to count as results. The response to a field didn't converge with the k-points of our usual mesh, and a run on a finer one gave no result.", "Electronic permittivity ε∞, with the ions held: 6.01 along b, and from 7.52 to 9.71 in the plane of a and c, with a mean of 7.75. Well below the gap and above the vibrations, the mean gives a refractive index of 2.783, and the birefringence is 0.665. Light that passes straight through the layers has indices of 2.741 and 3.116, which differ by 0.375.", "Born charges in e, as means over directions: As1 +1.90 (principal values +0.80, +2.14 and +2.74), As2 +1.95 (principal values +0.78, +2.25 and +2.82), Se1 −1.18 (principal values −1.95, −1.29 and −0.29), Se2 −1.35 (principal values −2.07, −1.15 and −0.84), Se3 −1.31 (principal values −2.12, −1.14 and −0.67).", "Where the gap without exact exchange is narrow or closed, as it is here, HSE06's electronic permittivity can be far off."]}, "run_times": {"this_property": ["HSE06 single point (20 atoms, 8 k-points): 79 s on 16 vCPUs (AMD EPYC).", "HSE06 DFPT permittivity and Born charges with their ground state (20 atoms, 8 k-points): 15 min on 16 vCPUs (AMD EPYC).", "r²SCAN DFPT permittivity and Born charges with their ground state, 2 runs (20 atoms): 71 s (8 k-points) and 8.3 min (45 k-points, 96-point k-mesh for the field's response in a reduced basis) on 16 vCPUs (AMD EPYC).", "HSE06 DFPT permittivity and Born charges with their ground state, unfinished (20 atoms, 45 k-points): 8.2 h on 16 vCPUs (AMD EPYC).", "Together these used 138 vCPU-hours."]}}